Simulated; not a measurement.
{"formula": "Pd2Al3", "space_group": "P-3m1", "property": "phonon spectrum", "method": {"name": "harmonic phonons by finite displacements in r²SCAN", "program": "The DFT code for the forces and phonopy 4.13 for the interpolation, with our own scripts for the force constants and sums", "known_error": "In our tests on crystals that r²SCAN makes metals without moments, the entropy at 298 K was typically 2% from the measured one and at worst 13% too low (13 crystals), the highest optical frequency at Γ, without any longitudinal shift, typically 4% and at worst 14% (14), and the zone's boundary wasn't tested."}, "notes": ["The force constants are from frozen waves at 4 distinct wavevectors, on a superlattice that is at least 8 Å across.", "The electrons are smeared by 0.15 eV, which weakens any anomaly that comes from the Fermi surface.", "On a superlattice under 10 Å across the displacements may be off by 5% or more, since it has few of the long waves on which they rest.", "The sums over the modes are given whether or not the crystal survives to each temperature, and leave out anharmonicity, thermal expansion and the electrons' part.", "The k-points can move a metal's low modes far: in our tests a denser mesh raised one by half in one metal, and made a large imaginary one real in another.", "An instability that the Fermi surface causes between the calculated wavevectors could be missed, as could a weak one to a uniform strain.", "The Debye temperature is that of a Debye spectrum with the same mean frequency, and can lie far from the usual one, which rests on the sound waves.", "The dispersion's lines are in the reciprocal axes of the conventional cell, and run from Γ up to the wave that doubles the primitive cell. A point with * is interpolated, which is least sure for the lowest branches, and can make a real mode imaginary. On a superlattice under 10 Å across, a low mode with * can be off by half or more, as one was in our test of HfVGe."], "structure": {"cell": {"a": 4.223, "c": 5.149}, "sites": [["Pd", "2d", "1/3", "2/3", 0.1568], ["Al", "1a", 0, 0, 0], ["Al", "2d", "1/3", "2/3", 0.6459]], "relaxed_in": "r²SCAN", "starting_structure": "a calculated one from the Materials Project"}, "values": {"has_imaginary_modes": false, "highest_frequency_cm-1": 371, "optical_frequencies_at_gamma_cm-1": [148, 148, 172, 172, 200, 200, 256, 256, 311, 318, 318, 343], "frequencies_at_zone_boundary_cm-1": {"A": [77, 77, 134, 134, 150, 165, 181, 206, 206, 253, 253, 320, 320, 325, 347], "M": [105, 115, 133, 134, 145, 158, 166, 189, 219, 245, 257, 324, 330, 330, 350], "L": [113, 120, 127, 132, 147, 170, 182, 188, 214, 248, 260, 302, 323, 347, 371]}, "dispersion_cm-1": {"(ζ, 0, 0)": {"ζ = 0": [0, 0, 0, 148, 148, 172, 172, 200, 200, 256, 256, 311, 318, 318, 343], "ζ = 1/8*": [38, 41, 64, 147, 148, 169, 170, 199, 203, 253, 254, 313, 320, 320, 344], "ζ = 1/4*": [71, 76, 115, 145, 145, 163, 167, 195, 210, 246, 253, 320, 322, 325, 347], "ζ = 3/8*": [94, 103, 136, 139, 147, 157, 164, 191, 217, 244, 255, 323, 326, 329, 349], "ζ = 1/2": [105, 115, 133, 134, 145, 158, 166, 189, 219, 245, 257, 324, 330, 330, 350]}, "(ζ, ζ, 0)": {"ζ = 0": [0, 0, 0, 148, 148, 172, 172, 200, 200, 256, 256, 311, 318, 318, 343], "ζ = 1/6*": [81, 86, 124, 142, 150, 161, 162, 201, 207, 242, 257, 322, 324, 325, 347], "ζ = 1/4*": [107, 114, 136, 137, 147, 149, 167, 209, 211, 231, 267, 323, 325, 334, 348], "ζ = 1/3*": [117, 131, 131, 137, 140, 140, 173, 216, 216, 220, 272, 323, 323, 343, 343], "ζ = 1/2": [105, 115, 133, 134, 145, 158, 166, 189, 219, 245, 257, 324, 330, 330, 350]}, "(0, 0, ζ)": {"ζ = 0": [0, 0, 0, 148, 148, 172, 172, 200, 200, 256, 256, 311, 318, 318, 343], "ζ = 1/8*": [27, 27, 53, 146, 146, 170, 175, 201, 201, 256, 256, 313, 318, 318, 344], "ζ = 1/4*": [51, 51, 99, 142, 142, 170, 179, 203, 203, 254, 254, 317, 319, 319, 345], "ζ = 3/8*": [70, 70, 133, 137, 137, 169, 181, 206, 206, 253, 253, 320, 320, 323, 347], "ζ = 1/2": [77, 77, 134, 134, 150, 165, 181, 206, 206, 253, 253, 320, 320, 325, 347]}}, "density_of_states": {"bin_width_cm-1": 20, "percent_of_modes": [0, 0, 1, 1, 3, 9, 10, 11, 12, 5, 9, 2, 7, 4, 0, 8, 9, 8, 2]}, "mean_frequency_cm-1": 212, "mean_frequency_by_element_cm-1": {"Pd": 145, "Al": 257}, "debye_temperature_of_the_mean_frequency_K": 407, "widest_gap_cm-1": 25, "branch_groups": [{"branches": 7, "range_cm-1": [0, 182], "kinetic_energy_percent": {"Pd": 78, "Al": 22}}, {"branches": 4, "range_cm-1": [188, 277], "kinetic_energy_percent": {"Al": 93}}, {"branches": 4, "range_cm-1": [302, 371], "kinetic_energy_percent": {"Al": 94}}], "zero_point_energy_meV_per_atom": 39.5, "vibrational_free_energy_meV_per_atom": {"50 K": 39, "100 K": 37, "200 K": 23, "298 K": -1, "600 K": -116, "1000 K": -328}, "vibrational_entropy_J_per_K_mol_atoms": {"50 K": 1.6, "100 K": 7.5, "200 K": 19.1, "298 K": 27.8, "600 K": 44.3, "1000 K": 56.8}, "isochoric_heat_capacity_J_per_K_mol_atoms": {"50 K": 4.5, "100 K": 12.8, "200 K": 20.3, "298 K": 22.6, "600 K": 24.3, "1000 K": 24.7}, "isochoric_specific_heat_at_298_K_J_per_g_K": 0.385, "mean_on_site_force_constant_N_per_m": {"Pd": 148, "Al": 114}, "rms_displacement_along_one_axis_at_298_K_Å": {"Pd": 0.068, "Al": 0.082}, "rms_displacement_along_one_axis_at_0_K_Å": {"Pd": 0.035, "Al": 0.052}, "rms_displacement_by_axis_at_298_K_Å": {"Pd": {"c": 0.065, "perpendicular to c": 0.069}, "Al": {"c": 0.084, "perpendicular to c": 0.081}}}, "ground_state": {"method": "r²SCAN", "program": "dft", "energy_above_hull_meV_per_atom": 0, "magnetic_order": "none"}, "notes_on_the_results": {"notes": ["The zone's boundary is listed only where a wave doubles the cell. The softest mode there has 86% of its kinetic energy on Pd and 14% on Al, and moves the atoms mostly perpendicular to c."]}, "run_times": {"this_property": ["r²SCAN single point (5 atoms, 1,152 k-points): 9 s on 4 vCPUs (Intel Xeon).", "r²SCAN single point, 21 runs: from 7 s (5 atoms, 1,152 k-points) to 41 s (10 atoms, 576 k-points) on 16 vCPUs, summing to 6.2 min.", "phonopy, phonon spectrum and thermal properties from given force constants (5 atoms): 1 s on 4 vCPUs (Intel Xeon).", "phonopy, phonon density of states from given force constants (5 atoms): 1 s on 4 vCPUs (Intel Xeon).", "phonopy, phonon dispersion from given force constants (5 atoms): 1 s on 4 vCPUs (Intel Xeon).", "Together these used 99 vCPU-minutes."]}}